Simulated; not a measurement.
{"formula": "SrCuSn6", "space_group": "P4/mmm", "property": "electric field gradients and quadrupole couplings", "method": {"name": "r²SCAN", "program": "dft", "known_error": "In our tests on 74 crystals, 83 quadrupole couplings of various elements lay typically 10% from the measured ones, and within 25% four times in five, though small ones can be far off."}, "notes": ["The gradients are for atoms at rest. Vzz is the tensor's principal value of largest size. A coupling is the size of eQVzz/h, for the isotope's tabulated quadrupole moment Q (Stone, IAEA, INDC(NDS)-0833, 2021). A site's number counts its element's sites in the structure's order.", "Spin–orbit coupling is left out, which can move the gradients at and beside Sn. In our tests it moved some heavy elements' by next to nothing, and Bi's in Bi₂Se₃ by over half.", "The remaining notes are on the crystal's structure and ground state.", "r²SCAN puts grey tin, the reference for Sn, about 0.1 eV per atom too far below white tin, the metal (against the real difference in Mehl et al., arXiv:2010.07168). So a metal's formation energy can be about 0.1 eV too high for each Sn atom, as our fit to measured intermetallics also finds, with a wide scatter. That changes its energy above the hull only where elemental Sn is a competing phase."], "caution": "Some of these results are doubtful; see the notes after them.", "structure": {"cell": {"a": 4.675, "c": 10.371}, "sites": [["Sr", "1a", 0, 0, 0], ["Cu", "1b", 0, 0, 0.5], ["Sn", "2h", 0.5, 0.5, 0.1485], ["Sn", "4i", 0, 0.5, 0.3453]], "relaxed_in": "r²SCAN", "starting_structure": "a calculated one from the Alexandria database"}, "values": {"sites": {"Sr": {"Vzz_1e21_V_per_m2": 3.45, "asymmetry": 0.0, "isotope": "87Sr", "quadrupole_coupling_size_MHz": 25.4, "highest_NQR_line_MHz": 4.24}, "Cu": {"Vzz_1e21_V_per_m2": -0.21, "asymmetry": 0.0, "Vzz_axis": "along c", "isotope": "63Cu", "quadrupole_coupling_size_MHz": 1.11, "highest_NQR_line_MHz": 0.554}, "Sn1": {"Vzz_1e21_V_per_m2": 12.0, "asymmetry": 0.0}, "Sn2": {"Vzz_1e21_V_per_m2": 4.94, "asymmetry": 0.64}}}, "ground_state": {"method": "r²SCAN", "program": "dft", "energy_above_hull_meV_per_atom": 167, "magnetic_order": "none"}, "notes_on_the_results": {"notes": ["At Cu, a coarser mesh of k-points changes the gradient by 18%.", "By Löwdin's projections, Cu's d orbitals hold 9.73 electrons, and dxy + dx²−y² − (dxz + dyz)/2 − dz² is −0.01, with z along the axis of Vzz. These counts move charge from anions to cations, so they compare only between sites with like neighbours, and to about 0.03 electron. A positive imbalance makes Vzz more positive, but uneven p orbitals, which aren't counted, often outweigh it.", "At Sr, Sn1 and Sn2, a coarser mesh of k-points may change the gradient by up to a quarter, or by 0.04 × 10²¹ V/m² where it is small."]}, "run_times": {"this_property": ["r²SCAN single point with electric field gradients (8 atoms, 1,800 k-points): 14 s on 16 vCPUs (Intel Xeon).", "r²SCAN single point with electric field gradients (8 atoms, 784 k-points): 28 s on 4 vCPUs (Intel Xeon).", "r²SCAN single point (8 atoms, 384 k-points): 31 s on 4 vCPUs (Intel Xeon).", "Together these used 7.7 vCPU-minutes."]}}